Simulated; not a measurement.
{"formula": "Cu2ZnSnS4", "space_group": "I-42m", "property": "Bader charges", "method": {"name": "r²SCAN, with Bader's analysis of the density", "program": "our DFT code", "known_error": "In our tests on over 100 crystals, our DFT code's and VASP's mean charges of an element differed by 0.01 e in the median, and by about 0.3 e at most, in perchlorates, where our DFT code's match a calculation with all the electrons."}, "notes": ["A Bader charge is not an oxidation state: in a salt it's usually smaller, and in an alloy it also counts how the atoms share the space.", "Our own script averages the atoms' charges, and gives any maximum of the density on a bond between two like atoms of a non-metal or metalloid to those atoms.", "The values leave out spin–orbit coupling.", "The remaining notes are on the crystal's structure and ground state.", "The ground state's two gaps alone don't show whether spin–orbit coupling has inverted the bands.", "r²SCAN puts Cu's and Ag's filled d levels too high, so such a compound's gap is typically 0.6 to 1.1 eV too narrow, and can close."], "structure": {"cell": {"a": 5.404, "c": 10.857}, "sites": [["Cu", "4d", 0, 0.5, 0.25], ["Zn", "2a", 0, 0, 0], ["Sn", "2b", 0, 0, 0.5], ["S", "8i", 0.2425, 0.2425, 0.1328]], "relaxed_in": "r²SCAN", "starting_structure": "a calculated one from the Materials Project"}, "values": {"mean_charges_e": {"Cu": 0.53, "Zn": 0.95, "Sn": 1.53, "S": -0.89}, "mean_basin_volumes_Å3": {"Cu": 13.9, "Zn": 13.2, "Sn": 18.6, "S": 24.7}}, "ground_state": {"method": "r²SCAN", "program": "our DFT code", "energy_above_hull_meV_per_atom": 5, "magnetic_order": "none"}, "run_times": {"this_property": ["Our DFT code, r²SCAN single point with Bader charges (8 atoms, 245 k-points): 26 s on 4 vCPUs (AMD EPYC)."]}}